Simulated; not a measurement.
{"formula": "Cr3C2", "space_group": "Pnma", "property": "the elastic constants, and the bulk, shear and Young's moduli, in a hybrid", "method": {"name": "small strains in a hybrid, starting from the crystal as relaxed in r²SCAN0", "program": "dft", "run_in": "r²SCAN0", "in_general": "The crystal is strained slightly along each independent direction, in the hybrid that relaxed it and its own magnetic order. Each cell's atoms are relaxed on a coarse k-mesh, and r²SCAN's change of stress on a fine one corrects for that, except in a magnetic or correlated insulator, or where a strain nearly closes r²SCAN's gap. The moduli are Hill's means at 0 K. The DFT code relaxes the crystal and each strained cell's atoms, and gives the stresses. Our own scripts combine them and fit the constants.", "caveats": ["Those differ slightly, which adds to the error of any difference between the runs, and can by itself fail a check."]}, "caution": "Some of these results are doubtful; see the notes after them.", "values": {"bulk_modulus_in_GPa": null, "shear_modulus_in_GPa": null, "Young's_modulus_in_GPa": null}, "structure": {"cell": {"a": 5.912, "b": 2.874, "c": 11.633}, "sites": [["Cr", "4c", 0.0352, 0.25, 0.0959], ["Cr", "4c", 0.1737, 0.25, 0.7245], ["Cr", "4c", 0.3663, 0.25, 0.926], ["C", "4c", 0.0949, 0.25, 0.2869], ["C", "4c", 0.2295, 0.25, 0.5427]], "relaxed_in": "r²SCAN0", "starting_structure": "a measured one from the Crystallography Open Database"}, "notes_on_the_results": {"notes": ["There are no reliable elastic constants in r²SCAN0. A strained cell lies 3.3 meV per atom higher than it would if its stress were linear in the strain, so the stresses give no reliable elastic constants. That can happen where a strain lets an open shell's orbitals or spins settle into another state, or where the crystal is near an instability.", "A linear fit to the stresses all the same gives, in GPa, C₁₁ = 324, C₁₂ = 112, C₁₃ = 76.0, C₂₂ = 283, C₂₃ = 111, C₃₃ = 321, C₄₄ = 145, C₅₅ = 144, C₆₆ = 165 (atoms relaxed under strains of about 2%, x along a and y in the plane of a and b). Hill's mean of those gives a bulk modulus of 170 GPa and a shear modulus of 130 GPa. These numbers may be far off, and don't count as results."]}, "run_times": {"this_calculation": ["r²SCAN relaxation in a fixed cell for the elastic constants, 7 runs (20 atoms, 1,000 k-points, spin-polarised): from 18 min (7 steps) to 63 min (14 steps) on 16 vCPUs, summing to 3.8 h.", "r²SCAN0 relaxation in a fixed cell for the elastic constants, 7 runs (20 atoms, 24 k-points, spin-polarised): from 20 min (8 steps) to 96 min (9 steps) on 16 vCPUs, summing to 5.9 h.", "r²SCAN single point for the elastic constants, 13 runs (20 atoms, spin-polarised): from 22 s (30 k-points) to 65 s (24 k-points) on 4 vCPUs (Intel Xeon), summing to 8.6 min.", "r²SCAN single point for the elastic constants, 7 runs (20 atoms, 1,000 k-points, spin-polarised): 2.8 to 8.7 min each on 16 vCPUs, summing to 36 min.", "r²SCAN0 single point for the elastic constants, 6 runs (20 atoms, 30 k-points, spin-polarised): 4.6 to 16 min each on 16 vCPUs, summing to 51 min.", "Together these used 180 vCPU-hours."]}}